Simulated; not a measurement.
{"formula": "Be2SnSiAs4", "space_group": "I-4", "property": "Seebeck coefficient against doping and temperature", "of": {"carriers": "electrons"}, "method": {"name": "Boltzmann equation at a constant relaxation time, on HSE06's bands with spin–orbit coupling, as our own script fitted them to its levels and r²SCAN's", "program": "The DFT code and BoltzTraP2 26.3.1", "known_error": "In our tests on 16 doped crystals with gaps under 1 eV in r²SCAN, it missed 66 measured coefficients by 20 μV/K in the median, and nine in ten by under 70."}, "notes": ["Each mass is that of one parabolic band with as many electrons and the same conductivity or Seebeck coefficient.", "The values without an axis are for grains of all orientations side by side.", "While one sign of carrier conducts, the coefficient depends on how the relaxation time changes with energy, and not on its length. The second set of values has scattering in proportion to the density of states, which in doped crystals missed measurements by more, nearly always falling short, and sometimes had the wrong sign.", "Doping only moves the Fermi level in the static crystal's bands, which is crude at 10²¹ per cm³. Phonon drag and polarons are left out, and whether the crystal can be so doped or so heated isn't calculated.", "The remaining notes are on the crystal's structure and ground state.", "With spin–orbit coupling a gap in r²SCAN is usually too narrow, so it needn't be nearer the real one than the gap without."], "values": {"net_doping_per_cm3": [1e+18, 1e+19, 1e+20, 1e+21], "seebeck_coefficient_microvolt_per_K": {"300 K": [-355, -173, -64, -41], "600 K": [-467, -276, -136, -82], "900 K": [-559, -366, -206, -118]}, "seebeck_coefficient_with_scattering_by_density_of_states_microvolt_per_K": {"300 K": [-298, -119, -12, -18], "600 K": [-388, -196, -45, -28], "900 K": [-450, -255, -87, -38]}, "seebeck_coefficient_by_axis_microvolt_per_K": {"a": {"300 K": [-357, -175, -65, -39], "600 K": [-470, -279, -135, -78], "900 K": [-558, -365, -202, -114]}, "c": {"300 K": [-344, -161, -51, -51], "600 K": [-454, -264, -139, -98], "900 K": [-566, -376, -232, -134]}}, "conductivity_over_relaxation_time_1e18_per_ohm_m_s": {"300 K": [0.083, 0.79, 6.1, 46], "600 K": [0.071, 0.69, 5.8, 46], "900 K": [0.062, 0.61, 5.5, 47]}, "conductivity_over_relaxation_time_by_axis_1e18_per_ohm_m_s": {"a": {"300 K": [0.1, 1.0, 8.0, 55], "600 K": [0.091, 0.89, 7.6, 56], "900 K": [0.079, 0.78, 7.1, 56]}, "c": {"300 K": [0.04, 0.37, 2.3, 27], "600 K": [0.031, 0.3, 2.2, 27], "900 K": [0.026, 0.26, 2.3, 27]}}, "undoped_seebeck_coefficient_microvolt_per_K": {"600 K": 27, "900 K": 48}, "undoped_seebeck_coefficient_with_scattering_by_density_of_states_microvolt_per_K": {"600 K": -102, "900 K": -108}, "undoped_seebeck_coefficient_by_axis_microvolt_per_K": {"a": {"600 K": -90, "900 K": -42}, "c": {"600 K": 444, "900 K": 364}}, "undoped_conductivity_over_relaxation_time_1e18_per_ohm_m_s": {"600 K": 2.2e-05, "900 K": 0.0023}, "undoped_conductivity_over_relaxation_time_by_axis_1e18_per_ohm_m_s": {"a": {"600 K": 2.5e-05, "900 K": 0.0027}, "c": {"600 K": 1.4e-05, "900 K": 0.0015}}, "undoped_carriers_of_each_sign_per_cm3": {"600 K": 150000000000000.0, "900 K": 1.8e+16}, "fermi_level_above_the_conduction_band_bottom_eV": {"300 K": [-0.04, 0.03, 0.18, 0.47], "600 K": [-0.14, -0.02, 0.16, 0.46], "900 K": [-0.28, -0.1, 0.11, 0.44]}, "conductivity_mass_in_electron_masses": {"300 K": [0.34, 0.36, 0.46, 0.61], "600 K": [0.4, 0.41, 0.48, 0.61], "900 K": [0.46, 0.46, 0.51, 0.61]}, "seebeck_mass_in_electron_masses": {"300 K": [0.34, 0.35, 0.47, 1.4], "600 K": [0.41, 0.42, 0.57, 1.4], "900 K": [0.56, 0.57, 0.73, 1.5]}, "highest_power_factor_over_relaxation_time_1e10_W_per_m_K2_s": {"300 K": 7.9, "600 K": 31, "900 K": 65}, "doping_at_that_power_factor_per_cm3": {"300 K": 1e+21, "600 K": 1e+21, "900 K": 1e+21}, "seebeck_coefficient_at_that_power_factor_microvolt_per_K": {"300 K": -41, "600 K": -82, "900 K": -118}, "with_a_coefficient_of_at_least_100_microvolt_per_K": {"highest_power_factor_over_relaxation_time_1e10_W_per_m_K2_s": {"300 K": 2.5, "600 K": 21}, "doping_at_that_power_factor_per_cm3": {"300 K": 2e+19, "600 K": 4e+20}, "seebeck_coefficient_at_that_power_factor_microvolt_per_K": {"300 K": -124, "600 K": -101}}, "gap_of_these_bands_eV": 1.2}, "structure": {"cell": {"a": 5.475, "c": 10.974}, "sites": [["Be", "2a", 0, 0, 0], ["Be", "2c", 0, 0.5, 0.25], ["Sn", "2b", 0, 0, 0.5], ["Si", "2d", 0, 0.5, 0.75], ["As", "8g", 0.2164, 0.23, 0.1322]], "relaxed_in": "r²SCAN", "starting_structure": "a calculated one from the Open Quantum Materials Database"}, "ground_state": {"method": "r²SCAN", "program": "dft", "energy_above_hull_meV_per_atom": 14, "magnetic_order": "none"}, "notes_on_the_results": {"notes": ["The bands are r²SCAN's, corrected by a fit to HSE06's own levels at 46 k-points. Near the edges the fit misses a point that is left out of it by about 2 meV, on average.", "The bands have a gap of 1.20 eV, against a gap of 0.85 eV in r²SCAN with spin–orbit coupling.", "Within 0.3 eV of their bottom, the conduction bands have minima at the zone-boundary point k = (0, 0, 1) (one valley). Here k is in the reciprocal axes of the conventional cell. Valleys with a barrier of under 15 meV between them count as one. Where two bands cross, the interpolation can make the crossing look like a valley.", "The sums count the calculated bands' states within 1.2 eV of the band edges, with BoltzTraP2's limit on the Fermi function's argument (fd._FD_XMAX) set to 60. For the second set, our script finds the mean squared velocity at each energy in bins of 0.005 meV, on up to eight randomly shifted k-meshes.", "BoltzTraP2 interpolated the bands from 320 k-points that symmetry leaves distinct, and misses further points near the edges by about 1 meV. As a check, the sums were repeated with those further points in the interpolation, with other random shifts. That changes the given tables of Seebeck coefficients and conductivities by 6% or less, with a coefficient's size taken as at least 86 μV/K and at most 500.", "The undoped values hang on the gap, and the coefficient above all on the assumption that electrons and holes have the same relaxation time. At 600 and 900 K the two sets disagree even in its sign, so the bands alone don't settle it. At 600 and 900 K they hold only for a perfect crystal, since a real one's defects can outnumber so few carriers. At 300 K so few carriers cross the gap that they aren't given.", "The highest power factor is sought among the dopings of 10¹⁷ to 10²¹ per cm³ that give the coefficient the carriers' own sign, and leave the Fermi level within 0.5 eV of the gap. At 300, 600 and 900 K it is still rising at one of those limits. At 300 and 600 K its coefficient is under 100 μV/K in size, so the carriers' own conduction of heat would leave a poor thermoelectric.", "The remaining notes are on the crystal's structure and ground state.", "At its size, the gap in r²SCAN is typically 20 to 40% too narrow, by our tests, and can be under half the real one."]}, "run_times": {"this_property": ["r²SCAN+SOC single point with band energies, 4 runs (8 atoms, 75 k-points): from 13 s (bands at 25 k-points) to 35 s (bands at 145 k-points) on 16 vCPUs (AMD EPYC), summing to 94 s.", "r²SCAN+SOC single point with band energies, 3 runs (8 atoms, 75 k-points): from 18 s (bands at 5 k-points) to 22 s (bands at 9 k-points) on 4 vCPUs (AMD EPYC), summing to 61 s.", "Gaussian-process model of a hybrid's correction to the bands, 3 runs: 2 s each on 4 vCPUs (AMD EPYC), summing to 6 s.", "HSE06+SOC single point with band energies, 2 runs (8 atoms, 32 k-points, light settings): 89 s (bands at 17 k-points) and 3.3 min (bands at 21 k-points) on 16 vCPUs (AMD EPYC).", "BoltzTraP2, band interpolation and Boltzmann transport, 2 runs (8 atoms, 16 bands): 46 s (320 irreducible k-points) and 47 s (356 irreducible k-points) on 4 vCPUs (Intel Xeon).", "BoltzTraP2, band interpolation and search for valleys (8 atoms, 16 bands, 320 irreducible k-points): 19 s on 4 vCPUs (AMD EPYC).", "Together these used 1.9 vCPU-hours."]}}